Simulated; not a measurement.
{"formula": "Zn(HSeO3)2·2H2O", "space_group": "P2_1/c", "property": "infrared spectrum", "method": {"name": "r²SCAN+rVV10, from the harmonic vibrations at Γ and the Born charges, with the response to a field in r²SCAN", "program": "dft", "known_error": "In our tests of r²SCAN on 200 measured infrared and Raman lines of 41 crystals, half of the frequencies were within 1.6% and nine in ten within 7%, soft ones worst, but no intensity was compared with a measurement."}, "notes": ["By symmetry, the optical modes are 24Ag + 24Bg, seen in Raman spectra alone; and 26Au + 25Bu, seen in infrared spectra alone.", "Only a few kinds of bond are examined in naming a mode's motion, so it may also stretch others.", "The lines are at their harmonic, transverse frequencies. Stability away from Γ wasn't calculated. Intensities are areas, averaged over directions and for a mole of the formula as it's written. A relative one has the largest as 100, and is null where symmetry forbids the line. Brackets give the direction of the field that is absorbed. Only the main shares of the kinetic energy are given.", "Harmonic stretches of bonds to H lie several per cent above the real ones.", "The remaining notes are on the crystal's structure and ground state.", "The gap in r²SCAN+rVV10 is typically 20 to 30% too narrow, by our tests."], "values": {"infrared_active_lines": 51, "strongest_line_cm-1": 3144, "its_intensity_km_per_mol": 3917, "total_intensity_km_per_mol": 17260, "highest_polar_longitudinal_frequency_cm-1": 3555, "lines": [{"frequency_cm-1": 63, "symmetry": "Ag", "relative_intensity": null, "raman_active": true, "kinetic_energy": "Se 59%, O 39%", "motion": "shifts HSeO₃ groups"}, {"frequency_cm-1": 64, "symmetry": "Bg", "relative_intensity": null, "raman_active": true, "kinetic_energy": "Se 59%, O 39%", "motion": "shifts HSeO₃ groups"}, {"frequency_cm-1": 77, "symmetry": "Au (∥ b)", "relative_intensity": 0, "raman_active": false, "kinetic_energy": "Se 42%, O 34%, Zn 23%", "motion": "shifts HSeO₃ groups"}, {"frequency_cm-1": 82, "symmetry": "Bu (⊥ b)", "relative_intensity": 0, "raman_active": false, "kinetic_energy": "O 40%, Se 39%, Zn 19%"}, {"frequency_cm-1": 83, "symmetry": "Ag", "relative_intensity": null, "raman_active": true, "kinetic_energy": "O 61%, Se 37%"}, {"frequency_cm-1": 85, "symmetry": "Bg", "relative_intensity": null, "raman_active": true, "kinetic_energy": "O 60%, Se 39%"}, {"frequency_cm-1": 95, "symmetry": "Bu (⊥ b)", "relative_intensity": 0, "raman_active": false, "kinetic_energy": "O 63%, Zn 21%"}, {"frequency_cm-1": 107, "symmetry": "Au (∥ b)", "relative_intensity": 0, "raman_active": false, "kinetic_energy": "Se 39%, O 34%, Zn 26%"}, {"frequency_cm-1": 110, "symmetry": "Au (∥ b)", "relative_intensity": 1, "raman_active": false, "kinetic_energy": "Zn 46%, O 41%"}, {"frequency_cm-1": 114, "symmetry": "Bg", "relative_intensity": null, "raman_active": true, "kinetic_energy": "O 63%, Se 36%", "motion": "shifts HSeO₃ groups"}, {"frequency_cm-1": 116, "symmetry": "Ag", "relative_intensity": null, "raman_active": true, "kinetic_energy": "O 76%, Se 21%", "motion": "shifts HSeO₃ groups"}, {"frequency_cm-1": 122, "symmetry": "Bu (⊥ b)", "relative_intensity": 0, "raman_active": false, "kinetic_energy": "Zn 49%, O 39%"}, {"frequency_cm-1": 130, "symmetry": "Au (∥ b)", "relative_intensity": 0, "raman_active": false, "kinetic_energy": "O 44%, Se 28%, Zn 27%"}, {"frequency_cm-1": 134, "symmetry": "Ag", "relative_intensity": null, "raman_active": true, "kinetic_energy": "O 50%, Se 49%"}, {"frequency_cm-1": 138, "symmetry": "Ag", "relative_intensity": null, "raman_active": true, "kinetic_energy": "O 64%, Se 31%"}, {"frequency_cm-1": 150, "symmetry": "Au (∥ b)", "relative_intensity": 0, "raman_active": false, "kinetic_energy": "O 69%, Zn 19%", "motion": "turns HSeO₃ groups"}, {"frequency_cm-1": 159, "symmetry": "Bg", "relative_intensity": null, "raman_active": true, "kinetic_energy": "O 73%, Se 24%", "motion": "turns HSeO₃ groups"}, {"frequency_cm-1": 161, "symmetry": "Bg", "relative_intensity": null, "raman_active": true, "kinetic_energy": "O 58%, Se 37%"}, {"frequency_cm-1": 162, "symmetry": "Au (∥ b)", "relative_intensity": 0, "raman_active": false, "kinetic_energy": "O 47%, Zn 44%"}, {"frequency_cm-1": 166, "symmetry": "Bu (⊥ b)", "relative_intensity": 0, "raman_active": false, "kinetic_energy": "Zn 63%, O 26%"}, {"frequency_cm-1": 188, "symmetry": "Bu (⊥ b)", "relative_intensity": 3, "raman_active": false, "kinetic_energy": "Zn 59%, Se 20%, O 20%"}, {"frequency_cm-1": 193, "symmetry": "Au (∥ b)", "relative_intensity": 1, "raman_active": false, "kinetic_energy": "O 53%, Zn 35%"}, {"frequency_cm-1": 195, "symmetry": "Bu (⊥ b)", "relative_intensity": 0, "raman_active": false, "kinetic_energy": "O 77%"}, {"frequency_cm-1": 207, "symmetry": "Bu (⊥ b)", "relative_intensity": 1, "raman_active": false, "kinetic_energy": "O 84%"}, {"frequency_cm-1": 210, "symmetry": "Ag", "relative_intensity": null, "raman_active": true, "kinetic_energy": "O 86%", "motion": "shifts H₂O groups"}, {"frequency_cm-1": 210, "symmetry": "Bg", "relative_intensity": null, "raman_active": true, "kinetic_energy": "O 87%", "motion": "shifts H₂O groups"}, {"frequency_cm-1": 219, "symmetry": "Au (∥ b)", "relative_intensity": 0, "raman_active": false, "kinetic_energy": "O 65%"}, {"frequency_cm-1": 224, "symmetry": "Bg", "relative_intensity": null, "raman_active": true, "kinetic_energy": "O 90%"}, {"frequency_cm-1": 252, "symmetry": "Ag", "relative_intensity": null, "raman_active": true, "kinetic_energy": "O 80%", "motion": "shifts H₂O groups"}, {"frequency_cm-1": 258, "symmetry": "Bu (⊥ b)", "relative_intensity": 1, "raman_active": false, "kinetic_energy": "O 67%, Zn 16%"}, {"frequency_cm-1": 263, "symmetry": "Au (∥ b)", "relative_intensity": 0, "raman_active": false, "kinetic_energy": "O 69%", "motion": "shifts H₂O groups"}, {"frequency_cm-1": 273, "symmetry": "Ag", "relative_intensity": null, "raman_active": true, "kinetic_energy": "O 90%", "motion": "shifts H₂O groups"}, {"frequency_cm-1": 287, "symmetry": "Bg", "relative_intensity": null, "raman_active": true, "kinetic_energy": "O 85%"}, {"frequency_cm-1": 297, "symmetry": "Bu (⊥ b)", "relative_intensity": 5, "raman_active": false, "kinetic_energy": "O 78%"}, {"frequency_cm-1": 303, "symmetry": "Au (∥ b)", "relative_intensity": 1, "raman_active": false, "kinetic_energy": "O 79%, Zn 18%", "motion": "stretches Zn–O"}, {"frequency_cm-1": 315, "symmetry": "Bg", "relative_intensity": null, "raman_active": true, "kinetic_energy": "O 91%", "motion": "shifts H₂O groups"}, {"frequency_cm-1": 322, "symmetry": "Bg", "relative_intensity": null, "raman_active": true, "kinetic_energy": "O 79%, Se 16%", "motion": "bends HSeO₃ groups"}, {"frequency_cm-1": 322, "symmetry": "Ag", "relative_intensity": null, "raman_active": true, "kinetic_energy": "O 87%", "motion": "bends HSeO₃ groups"}, {"frequency_cm-1": 325, "symmetry": "Au (∥ b)", "relative_intensity": 3, "raman_active": false, "kinetic_energy": "O 81%", "motion": "bends HSeO₃ groups"}, {"frequency_cm-1": 337, "symmetry": "Bu (⊥ b)", "relative_intensity": 0, "raman_active": false, "kinetic_energy": "O 84%", "motion": "bends HSeO₃ groups"}, {"frequency_cm-1": 339, "symmetry": "Ag", "relative_intensity": null, "raman_active": true, "kinetic_energy": "O 91%", "motion": "bends HSeO₃ groups"}, {"frequency_cm-1": 342, "symmetry": "Au (∥ b)", "relative_intensity": 1, "raman_active": false, "kinetic_energy": "O 84%", "motion": "bends HSeO₃ groups"}, {"frequency_cm-1": 346, "symmetry": "Bu (⊥ b)", "relative_intensity": 1, "raman_active": false, "kinetic_energy": "O 75%", "motion": "shifts H₂O groups"}, {"frequency_cm-1": 364, "symmetry": "Au (∥ b)", "relative_intensity": 0, "raman_active": false, "kinetic_energy": "O 85%", "motion": "stretches Zn–O"}, {"frequency_cm-1": 367, "symmetry": "Ag", "relative_intensity": null, "raman_active": true, "kinetic_energy": "O 90%"}, {"frequency_cm-1": 375, "symmetry": "Bu (⊥ b)", "relative_intensity": 2, "raman_active": false, "kinetic_energy": "O 88%", "motion": "bends HSeO₃ groups"}, {"frequency_cm-1": 380, "symmetry": "Bg", "relative_intensity": null, "raman_active": true, "kinetic_energy": "O 87%", "motion": "bends HSeO₃ groups"}, {"frequency_cm-1": 474, "symmetry": "Bu (⊥ b)", "relative_intensity": 13, "raman_active": false, "kinetic_energy": "O 83%", "motion": "bends HSeO₃ groups"}, {"frequency_cm-1": 477, "symmetry": "Ag", "relative_intensity": null, "raman_active": true, "kinetic_energy": "O 85%", "motion": "bends HSeO₃ groups"}, {"frequency_cm-1": 482, "symmetry": "Bg", "relative_intensity": null, "raman_active": true, "kinetic_energy": "O 86%", "motion": "bends HSeO₃ groups"}, {"frequency_cm-1": 494, "symmetry": "Au (∥ b)", "relative_intensity": 0, "raman_active": false, "kinetic_energy": "O 83%", "motion": "bends HSeO₃ groups"}, {"frequency_cm-1": 577, "symmetry": "Au (∥ b)", "relative_intensity": 15, "raman_active": false, "kinetic_energy": "O 55%, H 34%", "motion": "stretches Se–O"}, {"frequency_cm-1": 577, "symmetry": "Ag", "relative_intensity": null, "raman_active": true, "kinetic_energy": "O 57%, H 32%", "motion": "stretches Se–O"}, {"frequency_cm-1": 590, "symmetry": "Bu (⊥ b)", "relative_intensity": 10, "raman_active": false, "kinetic_energy": "H 67%, O 27%", "motion": "turns H₂O groups"}, {"frequency_cm-1": 594, "symmetry": "Bu (⊥ b)", "relative_intensity": 0, "raman_active": false, "kinetic_energy": "O 58%, H 31%", "motion": "stretches Se–O"}, {"frequency_cm-1": 596, "symmetry": "Bg", "relative_intensity": null, "raman_active": true, "kinetic_energy": "O 57%, H 31%", "motion": "stretches Se–O"}, {"frequency_cm-1": 604, "symmetry": "Ag", "relative_intensity": null, "raman_active": true, "kinetic_energy": "H 70%, O 25%", "motion": "turns H₂O groups"}, {"frequency_cm-1": 626, "symmetry": "Bg", "relative_intensity": null, "raman_active": true, "kinetic_energy": "H 70%, O 25%", "motion": "turns H₂O groups"}, {"frequency_cm-1": 640, "symmetry": "Au (∥ b)", "relative_intensity": 2, "raman_active": false, "kinetic_energy": "H 75%, O 21%", "motion": "turns H₂O groups"}, {"frequency_cm-1": 730, "symmetry": "Ag", "relative_intensity": null, "raman_active": true, "kinetic_energy": "O 57%, H 31%", "motion": "stretches Se–O antisymmetrically"}, {"frequency_cm-1": 732, "symmetry": "Bu (⊥ b)", "relative_intensity": 26, "raman_active": false, "kinetic_energy": "H 62%, O 31%", "motion": "turns H₂O groups"}, {"frequency_cm-1": 741, "symmetry": "Au (∥ b)", "relative_intensity": 4, "raman_active": false, "kinetic_energy": "H 53%, O 40%"}, {"frequency_cm-1": 742, "symmetry": "Bg", "relative_intensity": null, "raman_active": true, "kinetic_energy": "H 79%, O 18%", "motion": "turns H₂O groups"}, {"frequency_cm-1": 748, "symmetry": "Au (∥ b)", "relative_intensity": 9, "raman_active": false, "kinetic_energy": "H 93%", "motion": "bends HSeO₃ groups"}, {"frequency_cm-1": 750, "symmetry": "Ag", "relative_intensity": null, "raman_active": true, "kinetic_energy": "H 97%", "motion": "bends HSeO₃ groups"}, {"frequency_cm-1": 758, "symmetry": "Ag", "relative_intensity": null, "raman_active": true, "kinetic_energy": "H 52%, O 40%"}, {"frequency_cm-1": 778, "symmetry": "Bg", "relative_intensity": null, "raman_active": true, "kinetic_energy": "H 80%, O 18%", "motion": "bends HSeO₃ groups"}, {"frequency_cm-1": 784, "symmetry": "Bu (⊥ b)", "relative_intensity": 11, "raman_active": false, "kinetic_energy": "H 84%", "motion": "bends HSeO₃ groups"}, {"frequency_cm-1": 786, "symmetry": "Au (∥ b)", "relative_intensity": 14, "raman_active": false, "kinetic_energy": "O 56%, H 30%", "motion": "stretches Se–O antisymmetrically"}, {"frequency_cm-1": 805, "symmetry": "Bu (⊥ b)", "relative_intensity": 4, "raman_active": false, "kinetic_energy": "O 57%, H 31%", "motion": "stretches Se–O antisymmetrically"}, {"frequency_cm-1": 815, "symmetry": "Bg", "relative_intensity": null, "raman_active": true, "kinetic_energy": "O 77%", "motion": "stretches Se–O antisymmetrically"}, {"frequency_cm-1": 838, "symmetry": "Bu (⊥ b)", "relative_intensity": 8, "raman_active": false, "kinetic_energy": "O 77%", "motion": "stretches Se–O symmetrically"}, {"frequency_cm-1": 842, "symmetry": "Bg", "relative_intensity": null, "raman_active": true, "kinetic_energy": "O 66%, H 23%", "motion": "stretches Se–O symmetrically"}, {"frequency_cm-1": 844, "symmetry": "Au (∥ b)", "relative_intensity": 0, "raman_active": false, "kinetic_energy": "O 81%", "motion": "stretches Se–O symmetrically"}, {"frequency_cm-1": 851, "symmetry": "Ag", "relative_intensity": null, "raman_active": true, "kinetic_energy": "O 81%", "motion": "stretches Se–O symmetrically"}, {"frequency_cm-1": 912, "symmetry": "Au (∥ b)", "relative_intensity": 0, "raman_active": false, "kinetic_energy": "H 93%", "motion": "turns H₂O groups"}, {"frequency_cm-1": 921, "symmetry": "Bg", "relative_intensity": null, "raman_active": true, "kinetic_energy": "H 92%", "motion": "turns H₂O groups"}, {"frequency_cm-1": 923, "symmetry": "Ag", "relative_intensity": null, "raman_active": true, "kinetic_energy": "H 93%", "motion": "turns H₂O groups"}, {"frequency_cm-1": 934, "symmetry": "Bu (⊥ b)", "relative_intensity": 14, "raman_active": false, "kinetic_energy": "H 92%", "motion": "turns H₂O groups"}, {"frequency_cm-1": 1125, "symmetry": "Au (∥ b)", "relative_intensity": 7, "raman_active": false, "kinetic_energy": "H 93%", "motion": "bends HSeO₃ groups"}, {"frequency_cm-1": 1128, "symmetry": "Ag", "relative_intensity": null, "raman_active": true, "kinetic_energy": "H 93%", "motion": "bends HSeO₃ groups"}, {"frequency_cm-1": 1154, "symmetry": "Bu (⊥ b)", "relative_intensity": 7, "raman_active": false, "kinetic_energy": "H 92%", "motion": "bends HSeO₃ groups"}, {"frequency_cm-1": 1160, "symmetry": "Bg", "relative_intensity": null, "raman_active": true, "kinetic_energy": "H 91%", "motion": "bends HSeO₃ groups"}, {"frequency_cm-1": 1615, "symmetry": "Au (∥ b)", "relative_intensity": 4, "raman_active": false, "kinetic_energy": "H 94%", "motion": "bends H₂O groups"}, {"frequency_cm-1": 1631, "symmetry": "Bg", "relative_intensity": null, "raman_active": true, "kinetic_energy": "H 94%", "motion": "bends H₂O groups"}, {"frequency_cm-1": 1636, "symmetry": "Bu (⊥ b)", "relative_intensity": 0, "raman_active": false, "kinetic_energy": "H 94%", "motion": "bends H₂O groups"}, {"frequency_cm-1": 1637, "symmetry": "Ag", "relative_intensity": null, "raman_active": true, "kinetic_energy": "H 94%", "motion": "bends H₂O groups"}, {"frequency_cm-1": 3140, "symmetry": "Ag", "relative_intensity": null, "raman_active": true, "kinetic_energy": "H 94%", "motion": "stretches O–H"}, {"frequency_cm-1": 3144, "symmetry": "Bu (⊥ b)", "relative_intensity": 100, "raman_active": false, "kinetic_energy": "H 94%", "motion": "stretches O–H"}, {"frequency_cm-1": 3169, "symmetry": "Au (∥ b)", "relative_intensity": 3, "raman_active": false, "kinetic_energy": "H 94%", "motion": "stretches O–H"}, {"frequency_cm-1": 3170, "symmetry": "Bg", "relative_intensity": null, "raman_active": true, "kinetic_energy": "H 94%", "motion": "stretches O–H"}, {"frequency_cm-1": 3197, "symmetry": "Au (∥ b)", "relative_intensity": 33, "raman_active": false, "kinetic_energy": "H 94%", "motion": "stretches O–H"}, {"frequency_cm-1": 3197, "symmetry": "Ag", "relative_intensity": null, "raman_active": true, "kinetic_energy": "H 94%", "motion": "stretches O–H"}, {"frequency_cm-1": 3232, "symmetry": "Bg", "relative_intensity": null, "raman_active": true, "kinetic_energy": "H 94%", "motion": "stretches O–H"}, {"frequency_cm-1": 3238, "symmetry": "Bu (⊥ b)", "relative_intensity": 77, "raman_active": false, "kinetic_energy": "H 94%", "motion": "stretches O–H"}, {"frequency_cm-1": 3531, "symmetry": "Ag", "relative_intensity": null, "raman_active": true, "kinetic_energy": "H 94%", "motion": "stretches O–H"}, {"frequency_cm-1": 3537, "symmetry": "Bg", "relative_intensity": null, "raman_active": true, "kinetic_energy": "H 94%", "motion": "stretches O–H"}, {"frequency_cm-1": 3537, "symmetry": "Au (∥ b)", "relative_intensity": 31, "raman_active": false, "kinetic_energy": "H 94%", "motion": "stretches O–H"}, {"frequency_cm-1": 3539, "symmetry": "Bu (⊥ b)", "relative_intensity": 24, "raman_active": false, "kinetic_energy": "H 94%", "motion": "stretches O–H"}]}, "structure": {"cell": {"a": 7.065, "b": 6.8, "c": 8.376, "beta": 120.75}, "sites": [["Zn", "2a", 0, 0, 0], ["H", "4e", 0.1121, 0.2152, 0.3725], ["H", "4e", 0.2028, 0.1602, 0.5825], ["H", "4e", 0.495, 0.5279, 0.2634], ["Se", "4e", 0.3344, 0.7354, 0.3899], ["O", "4e", 0.0811, 0.679, 0.3454], ["O", "4e", 0.1963, 0.2332, 0.0016], ["O", "4e", 0.2891, 0.5682, 0.7534], ["O", "4e", 0.3455, 0.5441, 0.2455]], "relaxed_in": "r²SCAN+rVV10", "starting_structure": "a measured one from the Crystallography Open Database"}, "ground_state": {"method": "r²SCAN+rVV10", "program": "dft", "energy_above_hull_meV_per_atom": 0, "magnetic_order": "none"}, "notes_on_the_results": {"notes": ["The Born charges, as means over directions and each element's atoms, are 2.46 for Zn, 0.67 for H, 2.60 for Se and −1.46 for O. A line's dipole needn't follow from the mean Born charges, since their principal values run from 1.92 to 2.91 for Zn, from 0.22 to 1.59 for H, from 1.70 to 3.16 for Se and from −2.61 to −0.73 for O.", "The remaining notes are on the crystal's structure and ground state.", "Its volume ends 5% smaller than in the measured structure from which it began. The calculation leaves out thermal and zero-point expansion."]}, "run_times": {"this_property": ["r²SCAN+rVV10 finite-difference Γ-point phonons with their ground state (34 atoms, 30 k-points): 3.5 min on 16 vCPUs (AMD EPYC).", "r²SCAN DFPT permittivity and Born charges with their ground state (34 atoms, 30 k-points, further k-points of its own for the field's response): 16 s on 16 vCPUs (AMD EPYC).", "Together these used 61 vCPU-minutes."]}}